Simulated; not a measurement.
{"formula": "CoNi3", "space_group": "R-3m", "property": "relaxed structure and formation energy", "method": {"name": "r²SCAN", "program": "dft", "known_error": "On magnetic metals in our tests, it missed measured formation enthalpies by 0.08 eV per atom and volumes by 2% on average. Its competing phases and elements may have used one too. Put on one zero, their energies agreed within 0.13 meV per atom in nine of ten, but about one magnetic run in fifty ended in another state."}, "notes": ["A learned potential took the relaxation's first steps, and DFT finished it. No distortion of lower symmetry was looked for, except any that an order of spins or orbitals brings, so the crystal may be unstable against one.", "The hull is built from a list of measured and predicted phases of these elements, in the same method. Most of those were relaxed by a learned potential and then loosely by DFT, which in a few left the potential's cell as it was.", "In our tests the cohesive energies of 22 transition metals missed by 0.4 eV per atom on average, and a compound carries its elements' errors in proportion.", "The states at the Fermi level are averaged over about 0.1 eV.", "A label such as Ni1 counts that element's sites, in the structure's order.", "The formation energy is relative to ferromagnetic fcc Co (lower in r²SCAN than its usual form) and ferromagnetic fcc Ni.", "r²SCAN puts the magnetic metals Cr, Fe and Co too low in energy beside many of their compounds, so one that has been made can seem unstable, most of all where that element is among its competing phases. In our tests, the formation energies of CoSb, Co₂P, Zr₂Co, HfCo₂, FeGe, FeSi and Cr₃Si lay about 0.1 to 0.2 eV per atom above measured ones, but those of Pt's alloys with Cr or Fe (CrPt₃, FePt, FePt₃ and Fe₃Pt) lay about as far below.", "r²SCAN can give a metal moments that are too large, or that the real one lacks, and can choose the wrong order."], "values": {"formation_energy_eV_per_atom": 0.003, "energy_above_hull_meV_per_atom": 16, "cohesive_energy_eV_per_atom": 4.67, "band_gap_eV": 0.0, "states_at_fermi_level_per_eV_per_atom": 1.03, "unenhanced_sommerfeld_coefficient_mJ_per_K2_per_mol_of_atoms": 2.43, "density_g_per_cm3": 9.25, "volume_Å3_per_atom": 10.55, "magnetic_order": "ferromagnetic", "kind_of_order_is_decided_in_this_method": true, "net_moment_μB_per_formula_unit": 3.98, "dimensions_of_bonding": 3, "is_polar": false, "nearest_neighbours_Å": {"Co–Co": 2.45, "Ni–Ni": 2.45}, "neighbours": {"Co": "6 Co at 2.45 Å and 6 Ni at 2.47 Å [cuboctahedron]", "Ni1": "12 Ni (6 at 2.45 and 6 at 2.47 Å) [cuboctahedron]", "Ni2": "9 Ni (6 at 2.45 and 3 at 2.47 Å) and 3 Co at 2.47 Å [cuboctahedron]"}, "lowest_mixture_of_other_formulas": [{"formula": "CoNi8", "space_group": "I4/mmm", "share_of_atoms": 0.643, "formation_energy_eV_per_atom": -0.007, "structure_is_from": "Alexandria"}, {"formula": "CoNi", "space_group": "Pmma", "share_of_atoms": 0.357, "formation_energy_eV_per_atom": -0.024, "structure_is_from": "our own calculations"}], "energy_above_that_mixture_meV_per_atom": 16}, "measured": ["Measured on Co0.25Ni0.75 (alloy, Fm-3m): saturation moment per atom 0.89 μB.", "Measured on Ni3Co (Fm-3m): saturation moment per atom 0.9 μB (extrapolated to 0 K and infinite field, magnetic induction).", "Measured on Co0.25Ni0.75 (alloy, fcc, Fm-3m): saturation moment per atom 0.876 μB (298 K)."], "structure": {"cell": {"a": 2.454, "c": 24.272}, "sites": [["Co", "3a", 0, 0, 0], ["Ni", "3b", 0, 0, 0.5], ["Ni", "6c", 0, 0, 0.2502]], "relaxed_in": "r²SCAN", "before_relaxation": {"source": "a calculated one from the Alexandria database", "space_group": "R-3m", "cell": {"a": 2.483, "c": 24.412}, "sites": [["Co", "3a", 0, 0, 0], ["Ni", "3b", 0, 0, 0.5], ["Ni", "6c", 0, 0, 0.2507]]}}, "notes_on_the_results": {"notes": ["Another structure of this formula, one built by analogy with a form of FeNi₃, in space group I4/mmm, lies 9 meV per atom above the crystal.", "The relaxed crystal is itself among the listed phases, one built by analogy with a form of CoPt₃."]}, "run_times": {"relaxation_and_ground_state": ["The learned potential PET-OMat, first guess at the structure, which DFT may not use (4 atoms): 7 s on 4 vCPUs (AMD EPYC).", "r²SCAN single point, 5 runs: from 4 s (4 atoms, 256 k-points, spin-polarised) to 16 s (8 atoms, 392 k-points, spin-polarised, light settings) on 4 vCPUs (AMD EPYC), summing to 45 s.", "r²SCAN single point (8 atoms, 3,136 k-points, spin-polarised): 21 s on 16 vCPUs (AMD EPYC).", "r²SCAN relaxation (4 atoms, 1,024 k-points, spin-polarised, 5 steps): 12 s on 4 vCPUs (AMD EPYC).", "r²SCAN relaxation, 5 runs (spin-polarised): from 12 s (8 atoms, 512 k-points, 5 steps) to 29 s (8 atoms, 3,136 k-points, 4 steps) on 16 vCPUs (AMD EPYC), summing to 86 s.", "r²SCAN single point, 7 runs (spin-polarised, light settings): from 33 s to 2.4 min (both of those: 8 atoms, 392 k-points) on 4 vCPUs (AMD EPYC), summing to 8.4 min.", "r²SCAN single point with band energies (4 atoms, 6,272 k-points, bands at 525 k-points, spin-polarised): 19 s on 16 vCPUs (AMD EPYC).", "Together these used 72 vCPU-minutes."]}}